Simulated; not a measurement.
{"series": "dissociative adsorption, as the face changes (reaction: Ga(C₂H₅)₃(g) → Ga(C₂H₅)₂* + C₂H₅*; crystal: AlAs; cover of the other sites: none)", "what_changes": "the face", "about": "These values are gathered from the members' own records, and the series may have further members that aren't given here. A pair of members is compared in the methods that have both. The methods disagree on it if two put it in opposite orders, each by more than any stated margin, and it's otherwise too close to tell if one is within that margin. Signs are counted likewise. A percentage is null where the mean size is within the margin. Agreement between methods doesn't show that they're right.", "quantities": [{"quantity": "the barrier from the lowest earlier minimum on the surface to the saddle, in eV", "methods_and_checks": ["Plane-wave PAW DFT on slabs in the DFT code, with no zero-point terms. A learned potential proposed the structures, r²SCAN+rVV10 converged them, and any other method is a single point on those. This sort of step missed our check against measurements. Against 3 measured activation energies of hydrides' and HCl's sticking on Si(001) and Ge(001), with zero-point terms added and the lowest of our mechanisms for each, r²SCAN+rVV10 was off by 0.33 eV on average (98% of their mean size), and too low in each. On the same structures the error was 0.26 eV (77%) in HSE06-D3(BJ), 0.21 eV (62%) in rev-vdW-DF2, 0.19 eV (57%) in RPBE. An apparent activation energy of sticking is only a rough measure of the saddle's energy from the gas. RPBE has no dispersion term, so can put a state that dispersion binds, as it does a large adsorbed molecule, far too high. The methods' agreement is therefore also counted without it."], "members": [{"member": "(001)-c(4×4)β, at the two atoms of one dimer (bare As and bare As)", "note": "Its own record lists a doubt. In its lowest product a fragment is also bonded to a further atom of the surface, and other members may have missed such a form. ", "r²SCAN+rVV10": 1.25, "HSE06-D3(BJ)": 1.29, "rev-vdW-DF2": 1.21, "RPBE": 1.22}, {"member": "(110), at two bonded surface atoms (bare Al and bare As)", "note": "Its own record lists a doubt. In its lowest product a fragment is also bonded to a further atom of the surface, and other members may have missed such a form.", "r²SCAN+rVV10": 0.23, "HSE06-D3(BJ)": 0.3, "rev-vdW-DF2": 0.21, "RPBE": -0.07, "ωB97M-V": 0.22}], "agreement": {"margin": 0.03, "all methods but RPBE": {"on_each_member's_sign": {"agree": 2, "disagree": 0}, "on_each_pair's_order": {"agree": 1, "disagree": 0}}, "all methods": {"on_each_member's_sign": {"agree": 1, "disagree": 1}, "on_each_pair's_order": {"agree": 1, "disagree": 0}}, "HSE06-D3(BJ) against r²SCAN+rVV10": {"on_each_member's_sign": {"agree": 2, "disagree": 0}, "on_each_pair's_order": {"agree": 1, "disagree": 0}, "mean_difference": 0.055, "mean_absolute_difference_as_percent_of_the_mean_size": 7.4, "mean_absolute_difference_in_changes_between_members_as_percent_of_their_mean_size": 2.9}, "rev-vdW-DF2 against r²SCAN+rVV10": {"on_each_member's_sign": {"agree": 2, "disagree": 0}, "on_each_pair's_order": {"agree": 1, "disagree": 0}, "mean_difference": -0.03, "mean_absolute_difference_as_percent_of_the_mean_size": 4.1, "mean_absolute_difference_in_changes_between_members_as_percent_of_their_mean_size": 2.0}, "RPBE against r²SCAN+rVV10": {"on_each_member's_sign": {"agree": 1, "disagree": 1}, "on_each_pair's_order": {"agree": 1, "disagree": 0}, "mean_difference": -0.165, "mean_absolute_difference_as_percent_of_the_mean_size": 22.3, "mean_absolute_difference_in_changes_between_members_as_percent_of_their_mean_size": 26.5}}}, {"quantity": "the largest rise on the whole way from the reactants to the products, any desorption included, in eV", "methods_and_checks": ["Plane-wave PAW DFT on slabs in the DFT code, with no zero-point terms. A learned potential proposed the structures, r²SCAN+rVV10 converged them, and any other method is a single point on those. This sort of step missed our check against measurements. Against 3 measured activation energies of hydrides' and HCl's sticking on Si(001) and Ge(001), with zero-point terms added and the lowest of our mechanisms for each, r²SCAN+rVV10 was off by 0.33 eV on average (98% of their mean size), and too low in each. On the same structures the error was 0.26 eV (77%) in HSE06-D3(BJ), 0.21 eV (62%) in rev-vdW-DF2, 0.19 eV (57%) in RPBE. An apparent activation energy of sticking is only a rough measure of the saddle's energy from the gas. RPBE has no dispersion term, so can put a state that dispersion binds, as it does a large adsorbed molecule, far too high. The methods' agreement is therefore also counted without it."], "members": [{"member": "(001)-c(4×4)β, at the two atoms of one dimer (bare As and bare As)", "note": "Its own record lists a doubt. In its lowest product a fragment is also bonded to a further atom of the surface, and other members may have missed such a form. ", "r²SCAN+rVV10": 1.25, "HSE06-D3(BJ)": 1.29, "rev-vdW-DF2": 1.21, "RPBE": 1.6}, {"member": "(110), at two bonded surface atoms (bare Al and bare As)", "note": "Its own record lists a doubt. In its lowest product a fragment is also bonded to a further atom of the surface, and other members may have missed such a form.", "r²SCAN+rVV10": 0.23, "HSE06-D3(BJ)": 0.3, "rev-vdW-DF2": 0.22, "RPBE": 0.04, "ωB97M-V": 0.22}], "agreement": {"margin": 0.03, "all methods but RPBE": {"on_each_member's_sign": {"agree": 2, "disagree": 0}, "on_each_pair's_order": {"agree": 1, "disagree": 0}}, "all methods": {"on_each_member's_sign": {"agree": 2, "disagree": 0}, "on_each_pair's_order": {"agree": 1, "disagree": 0}}, "HSE06-D3(BJ) against r²SCAN+rVV10": {"on_each_member's_sign": {"agree": 2, "disagree": 0}, "on_each_pair's_order": {"agree": 1, "disagree": 0}, "mean_difference": 0.055, "mean_absolute_difference_as_percent_of_the_mean_size": 7.4, "mean_absolute_difference_in_changes_between_members_as_percent_of_their_mean_size": 2.9}, "rev-vdW-DF2 against r²SCAN+rVV10": {"on_each_member's_sign": {"agree": 2, "disagree": 0}, "on_each_pair's_order": {"agree": 1, "disagree": 0}, "mean_difference": -0.025, "mean_absolute_difference_as_percent_of_the_mean_size": 3.4, "mean_absolute_difference_in_changes_between_members_as_percent_of_their_mean_size": 2.9}, "RPBE against r²SCAN+rVV10": {"on_each_member's_sign": {"agree": 2, "disagree": 0}, "on_each_pair's_order": {"agree": 1, "disagree": 0}, "mean_difference": 0.08, "mean_absolute_difference_as_percent_of_the_mean_size": 36.5, "mean_absolute_difference_in_changes_between_members_as_percent_of_their_mean_size": 52.9}}}, {"quantity": "the saddle's energy from the gas, in eV", "methods_and_checks": ["Plane-wave PAW DFT on slabs in the DFT code, with no zero-point terms. A learned potential proposed the structures, r²SCAN+rVV10 converged them, and any other method is a single point on those. This sort of step missed our check against measurements. Against 3 measured activation energies of hydrides' and HCl's sticking on Si(001) and Ge(001), with zero-point terms added and the lowest of our mechanisms for each, r²SCAN+rVV10 was off by 0.33 eV on average (98% of their mean size), and too low in each. On the same structures the error was 0.26 eV (77%) in HSE06-D3(BJ), 0.21 eV (62%) in rev-vdW-DF2, 0.19 eV (57%) in RPBE. An apparent activation energy of sticking is only a rough measure of the saddle's energy from the gas. RPBE has no dispersion term, so can put a state that dispersion binds, as it does a large adsorbed molecule, far too high. The methods' agreement is therefore also counted without it."], "members": [{"member": "(001)-c(4×4)β, at the two atoms of one dimer (bare As and bare As)", "note": "Its own record lists a doubt. In its lowest product a fragment is also bonded to a further atom of the surface, and other members may have missed such a form. ", "r²SCAN+rVV10": 0.43, "HSE06-D3(BJ)": 0.27, "rev-vdW-DF2": 0.47, "RPBE": 1.6}, {"member": "(110), at two bonded surface atoms (bare Al and bare As)", "note": "Its own record lists a doubt. In its lowest product a fragment is also bonded to a further atom of the surface, and other members may have missed such a form.", "r²SCAN+rVV10": -1.34, "HSE06-D3(BJ)": -1.52, "rev-vdW-DF2": -1.13, "RPBE": -0.02, "ωB97M-V": -1.35}], "agreement": {"margin": 0.03, "all methods but RPBE": {"on_each_member's_sign": {"agree": 2, "disagree": 0}, "on_each_pair's_order": {"agree": 1, "disagree": 0}}, "all methods": {"on_each_member's_sign": {"agree": 1, "disagree": 0, "too_close_to_tell": 1}, "on_each_pair's_order": {"agree": 1, "disagree": 0}}, "HSE06-D3(BJ) against r²SCAN+rVV10": {"on_each_member's_sign": {"agree": 2, "disagree": 0}, "on_each_pair's_order": {"agree": 1, "disagree": 0}, "mean_difference": -0.17, "mean_absolute_difference_as_percent_of_the_mean_size": 19.2, "mean_absolute_difference_in_changes_between_members_as_percent_of_their_mean_size": 1.1}, "rev-vdW-DF2 against r²SCAN+rVV10": {"on_each_member's_sign": {"agree": 2, "disagree": 0}, "on_each_pair's_order": {"agree": 1, "disagree": 0}, "mean_difference": 0.125, "mean_absolute_difference_as_percent_of_the_mean_size": 14.1, "mean_absolute_difference_in_changes_between_members_as_percent_of_their_mean_size": 9.6}, "RPBE against r²SCAN+rVV10": {"on_each_member's_sign": {"agree": 1, "disagree": 0, "too_close_to_tell": 1}, "on_each_pair's_order": {"agree": 1, "disagree": 0}, "mean_difference": 1.25, "mean_absolute_difference_as_percent_of_the_mean_size": 140.7, "mean_absolute_difference_in_changes_between_members_as_percent_of_their_mean_size": 8.5}}}, {"quantity": "the adsorption energy, in eV", "methods_and_checks": ["Plane-wave PAW DFT on slabs in the DFT code, with no zero-point terms. A learned potential proposed the structures, r²SCAN+rVV10 converged them, and any other method is a single point on those. This sort of step missed our check against measurements. Against 3 measured activation energies of hydrides' and HCl's sticking on Si(001) and Ge(001), with zero-point terms added and the lowest of our mechanisms for each, r²SCAN+rVV10 was off by 0.33 eV on average (98% of their mean size), and too low in each. On the same structures the error was 0.26 eV (77%) in HSE06-D3(BJ), 0.21 eV (62%) in rev-vdW-DF2, 0.19 eV (57%) in RPBE. An apparent activation energy of sticking is only a rough measure of the saddle's energy from the gas. RPBE has no dispersion term, so can put a state that dispersion binds, as it does a large adsorbed molecule, far too high. The methods' agreement is therefore also counted without it."], "members": [{"member": "(001)-c(4×4)β, at the two atoms of one dimer (bare As and bare As)", "note": "Its own record lists a doubt. In its lowest product a fragment is also bonded to a further atom of the surface, and other members may have missed such a form. ", "r²SCAN+rVV10": -0.82, "HSE06-D3(BJ)": -1.02, "rev-vdW-DF2": -0.74, "RPBE": 0.38}, {"member": "(110), at two bonded surface atoms (bare Al and bare As)", "note": "Its own record lists a doubt. In its lowest product a fragment is also bonded to a further atom of the surface, and other members may have missed such a form.", "r²SCAN+rVV10": -1.57, "HSE06-D3(BJ)": -1.82, "rev-vdW-DF2": -1.33, "RPBE": 0.04, "ωB97M-V": -1.57}], "agreement": {"margin": 0.03, "all methods but RPBE": {"on_each_member's_sign": {"agree": 2, "disagree": 0}, "on_each_pair's_order": {"agree": 1, "disagree": 0}}, "all methods": {"on_each_member's_sign": {"agree": 0, "disagree": 2}, "on_each_pair's_order": {"agree": 1, "disagree": 0}}, "HSE06-D3(BJ) against r²SCAN+rVV10": {"on_each_member's_sign": {"agree": 2, "disagree": 0}, "on_each_pair's_order": {"agree": 1, "disagree": 0}, "mean_difference": -0.225, "mean_absolute_difference_as_percent_of_the_mean_size": 18.8, "mean_absolute_difference_in_changes_between_members_as_percent_of_their_mean_size": 6.7}, "rev-vdW-DF2 against r²SCAN+rVV10": {"on_each_member's_sign": {"agree": 2, "disagree": 0}, "on_each_pair's_order": {"agree": 1, "disagree": 0}, "mean_difference": 0.16, "mean_absolute_difference_as_percent_of_the_mean_size": 13.4, "mean_absolute_difference_in_changes_between_members_as_percent_of_their_mean_size": 21.3}, "RPBE against r²SCAN+rVV10": {"on_each_member's_sign": {"agree": 0, "disagree": 2}, "on_each_pair's_order": {"agree": 1, "disagree": 0}, "mean_difference": 1.41, "mean_absolute_difference_as_percent_of_the_mean_size": 117.6, "mean_absolute_difference_in_changes_between_members_as_percent_of_their_mean_size": 54.7}}}, {"quantity": "the reaction energy, in eV", "methods_and_checks": ["Plane-wave PAW DFT on slabs in the DFT code, with no zero-point terms. A learned potential proposed the structures, r²SCAN+rVV10 converged them, and any other method is a single point on those. This sort of step missed our check against measurements. Against 3 measured activation energies of hydrides' and HCl's sticking on Si(001) and Ge(001), with zero-point terms added and the lowest of our mechanisms for each, r²SCAN+rVV10 was off by 0.33 eV on average (98% of their mean size), and too low in each. On the same structures the error was 0.26 eV (77%) in HSE06-D3(BJ), 0.21 eV (62%) in rev-vdW-DF2, 0.19 eV (57%) in RPBE. An apparent activation energy of sticking is only a rough measure of the saddle's energy from the gas. RPBE has no dispersion term, so can put a state that dispersion binds, as it does a large adsorbed molecule, far too high. The methods' agreement is therefore also counted without it."], "members": [{"member": "(001)-c(4×4)β, at the two atoms of one dimer (bare As and bare As)", "note": "Its own record lists a doubt. In its lowest product a fragment is also bonded to a further atom of the surface, and other members may have missed such a form. ", "r²SCAN+rVV10": -1.67, "HSE06-D3(BJ)": -1.97, "rev-vdW-DF2": -1.42, "RPBE": 0.07}, {"member": "(110), at two bonded surface atoms (bare Al and bare As)", "note": "Its own record lists a doubt. In its lowest product a fragment is also bonded to a further atom of the surface, and other members may have missed such a form.", "r²SCAN+rVV10": -2.07, "HSE06-D3(BJ)": -2.34, "rev-vdW-DF2": -1.82, "RPBE": -0.53, "ωB97M-V": -2.09}], "agreement": {"margin": 0.03, "all methods but RPBE": {"on_each_member's_sign": {"agree": 2, "disagree": 0}, "on_each_pair's_order": {"agree": 1, "disagree": 0}}, "all methods": {"on_each_member's_sign": {"agree": 1, "disagree": 1}, "on_each_pair's_order": {"agree": 1, "disagree": 0}}, "HSE06-D3(BJ) against r²SCAN+rVV10": {"on_each_member's_sign": {"agree": 2, "disagree": 0}, "on_each_pair's_order": {"agree": 1, "disagree": 0}, "mean_difference": -0.285, "mean_absolute_difference_as_percent_of_the_mean_size": 15.2, "mean_absolute_difference_in_changes_between_members_as_percent_of_their_mean_size": 7.5}, "rev-vdW-DF2 against r²SCAN+rVV10": {"on_each_member's_sign": {"agree": 2, "disagree": 0}, "on_each_pair's_order": {"agree": 1, "disagree": 0}, "mean_difference": 0.25, "mean_absolute_difference_as_percent_of_the_mean_size": 13.4, "mean_absolute_difference_in_changes_between_members_as_percent_of_their_mean_size": 0.0}, "RPBE against r²SCAN+rVV10": {"on_each_member's_sign": {"agree": 1, "disagree": 1}, "on_each_pair's_order": {"agree": 1, "disagree": 0}, "mean_difference": 1.64, "mean_absolute_difference_as_percent_of_the_mean_size": 87.7, "mean_absolute_difference_in_changes_between_members_as_percent_of_their_mean_size": 50.0}}}]}